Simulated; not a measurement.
{"property": "adsorption energy", "adsorbate": "NMe3", "adsorbate_name": "trimethylamine", "adsorbate_formula": "C3H9N", "surface": "amorphous SiO₂ with 4.1 OH per nm²", "series": ["Adsorption of ammonia and the methylamines on amorphous SiO₂ with 4.1 OH per nm², changing the number of methyl groups", "Adsorption of NMe3 on hydroxylated amorphous oxides, changing the oxide", "Adsorption of NMe3 on hydroxylated SiO₂, changing its form and face", "Adsorption of NMe3 on the metals, nitrides and oxides that meet in selective deposition, changing the surface", "Adsorption of NMe3 on amorphous SiO₂, changing how the surface is ended"], "definition": "The energy of the slab with one adsorbate, less those of the relaxed clean slab and the free adsorbate, so that a negative one means binding. It has no zero-point, thermal or spin–orbit term.", "method": "Plane-wave PAW DFT, with a dipole correction and Gaussian smearing of 0.01 eV, extrapolated to none. r²SCAN+rVV10 relaxed the slabs at a cutoff of 570 eV with the Γ point. rev-vdW-DF2, RPBE-D3, HSE06-D3 and ωB97M-V are self-consistent single points on those structures, at 510 eV (570 for ωB97M-V). D3 is the dftd3 library's, with zero damping for RPBE and Becke–Johnson damping for HSE06. The free adsorbate is in a box, at Γ, relaxed from a conformer that the learned potential OrbMol chose. The DFT code's cutoffs are the middle of a smooth edge, and its single points have its search for lower electronic states. The slab's runs have no spin, and that with the adsorbate was tested for a magnetic state.", "slab": "The slab was cut from a glass that the learned potential PET-MAD-S 1.6 quenched from the melt, and that r²SCAN+rVV10 relaxed to zero stress. Its lower part is held, and the cut bonds there are capped with H or OH. That potential chose which silanols to condense, and annealed the top, and r²SCAN+rVV10 then chose among several forms. Its cell has 60 O, 29 Si and 12 H, and one adsorbate on one side, which is 0.69 per nm².", "search": "The learned potential PET-MAD with D3 and another learned potential proposed poses from 240 starts and 48 further moves. DFT took a few steps in 14 trials, and went on to relax 10. The search was for the whole molecule, and didn't look for its reactions, whose products may lie much lower. Starts were put in contact, so a barrier may lie between the gas and a structure here.", "known_errors": "Against 14 measured energies of small molecules on hydroxylated silica, r²SCAN+rVV10 failed our check. It missed them by 0.51 eV on average (95% of their mean), mostly binding too strongly, and changes between like cases by 0.30 eV (326%). The other methods' errors in the energies were 83% in rev-vdW-DF2, 78% in RPBE-D3, 101% in HSE06-D3 and 93% in ωB97M-V. All but one of those cases set a powder against the best site of a small patch of glass, which has deep hollows and strained Si. They leave out additions across a Si–O bond, by a rule made after the first results. On quartz, the one crystal, r²SCAN+rVV10's error was 5%. In 76 adsorptions of molecules on silicon and, less often, its oxide and nitride, mostly weak ones, the mean differences from our values corrected to CCSD(T) were 8% (0.05 eV) for r²SCAN+rVV10, 10% for rev-vdW-DF2, 12% for ωB97M-V, 15% for RPBE-D3 and 17% for HSE06-D3. In 70 random cases, two searches that were at least as thorough as this one differed by over 0.05 eV in five (by up to 1.2 eV, or about 50%), and in a sixth only one of them found a minimum with the molecule whole. So a lower structure is missed in a few per cent or more. In 25 cases, 1.3 to 2 times the area moved the energy by 0.02 eV on average (1%), and 0.19 at most. In 27 cases on nine crystalline faces, a slab half as thick again moved it by 0.01 eV on average (1%) and 0.08 at most, but on rutile TiO₂(110) the thickness moved it by up to 0.3 eV (12%). ", "notes": ["This is one patch of 1.5 nm² of one glass, whose sites differ from each other and from other patches'. It has strained small rings, and hollows about 5 Å deep.", "The energies here count from a higher, metastable form."], "adsorption_energy_eV": {"r²SCAN+rVV10": -0.96, "rev-vdW-DF2": -0.94, "RPBE-D3": -0.97, "HSE06-D3": -0.98, "ωB97M-V": -0.88}, "agreement": "The 5 functionals agree on the sign. They span 0.10 eV, or 10% of r²SCAN+rVV10's value.", "lower_product_from_another_start": {"about": "So in r²SCAN+rVV10 the whole adsorbate is at best metastable. The barrier to this wasn't calculated and may be high, and other products may lie lower.", "binding": "It has become C3H10N (with H from the slab, with no bond to the surface). Within the slab 1 O–H bond opened.", "energy_from_the_same_zero_eV": {"r²SCAN+rVV10": -1.23, "rev-vdW-DF2": -1.25, "RPBE-D3": -1.24, "HSE06-D3": -1.23, "ωB97M-V": -1.17}}, "log10_of_the_desorption_rate_per_s": {"about": "Only an estimate, which takes the binding energy for the barrier. Its prefactor of 1e16 per second is assumed, and could be off by two or three powers of ten. Each 0.1 eV of error in the energy is about another, and r²SCAN+rVV10 mostly binds too strongly, so the true rate is probably higher, and may lie outside the range. A reaction may come first.", "150 °C": {"r²SCAN+rVV10": 5, "range_over_the_functionals": [4, 6]}, "300 °C": {"r²SCAN+rVV10": 8, "range_over_the_functionals": [7, 8]}}, "in_r²SCAN+rVV10": {"geometry": {"about": "A bond here is a distance within 0.4 Å of the sum of two covalent radii, or 0.3 Å with H.", "binding": "No atom of it is within bonding distance of the surface. It accepts 1 hydrogen bond.", "hydrogen_bonds_ang": [{"surface O–H···N": 1.46}], "height_of_its_lowest_C_over_the_outermost_O_ang": -0.19, "its_most_changed_bonds_free_and_adsorbed_ang": {"C–N": [[1.45, 1.467], [1.449, 1.465], [1.449, 1.464]]}, "largest_move_in_the_slab_but_for_H_ang": {"O": 0.21}, "shortest_distance_to_its_periodic_images_ang": 8.14}, "parts_of_the_energy_eV": {"straining_the_slab": 0.41, "straining_the_adsorbate": 0.02, "joining_the_two_in_those_shapes": -1.39}, "rVV10's_term_within_the_whole_eV": -0.21, "bader_charges_e": {"net_on_the_adsorbate's_atoms": 0.14, "at_its_closest_bonds_before_and_after": {"surface H (which had bonds to 1 O)": [0.62, 0.61], "adsorbate N (which had bonds to 3 C)": [-1.03, -1.07]}}, "dipole_of_the_free_adsorbate_debye": 0.49, "shift_of_the_vacuum_level_on_adsorption_eV": -0.53, "structure": {"about": "In Å, from the slab's nearest atom, with z along the outward normal.", "cell_ang": [[12.048, 0.0, 0.0], [-0.184, 12.041, 0.0], [0.0, 0.0, 32.0]], "adsorbate": ["C 0.94 -1.74 1.30", "N 1.22 -0.45 0.67", "C 1.53 0.57 1.67", "C 2.31 -0.58 -0.30", "H 0.07 -1.64 1.96", "H 0.71 -2.48 0.53", "H 1.79 -2.09 1.89", "H 1.68 1.53 1.17", "H 2.44 0.32 2.23", "H 0.70 0.67 2.36", "H 2.02 -1.30 -1.07", "H 3.23 -0.92 0.18", "H 2.49 0.39 -0.77"], "nearest_atoms_of_the_slab": ["H 0.00 0.00 0.00", "H -1.35 -3.72 0.29", "O -0.92 -4.15 -0.45", "O -0.91 0.37 -0.46", "O 1.94 2.23 -2.57", "O 1.66 -0.36 -3.64", "O 0.13 2.81 -0.86", "Si 1.14 1.19 -3.55", "O 1.92 -3.02 -4.05", "Si 1.14 3.51 -1.92", "Si -0.88 1.64 -1.43", "Si 1.27 -1.63 -4.61", "O -0.37 1.23 -2.95", "Si -1.80 -4.26 -1.81"]}}, "orbital_levels_from_the_vacuum_eV": {"about": "A thin slab's edges differ from a thick crystal's, and may be those of either face. An empty level within 1.2 eV of the vacuum is left out.", "r²SCAN+rVV10": {"clean_slab_over_the_whole_zone": {"highest_filled": -8.15, "lowest_empty": -1.94}, "free_adsorbate": {"highest_filled": -5.11}, "with_the_adsorbate_on_the_mesh": {"highest_filled": -6.63, "lowest_empty": -1.4, "shares_of_those_on_the_adsorbate": [0.72, 0.05]}}, "HSE06": {"clean_slab_over_the_whole_zone": {"highest_filled": -9.09, "lowest_empty": -1.75}, "free_adsorbate": {"highest_filled": -5.85}, "with_the_adsorbate_on_the_mesh": {"highest_filled": -7.35, "shares_of_those_on_the_adsorbate": [0.72]}}}, "runs_below": "They are those on the slab with its adsorbate, and any that ran out of memory. The references' had like inputs, and are left out with their warnings. The first steps were stopped after six on purpose, which the DFT code can call a failure.", "run_times": ["relaxations with a learned potential, and not DFT (114 atoms): 24 s on one shared H100.", "search for poses with the learned potential PET-MAD-S 1.6.0 and D3 (114 atoms): 1,528 s on 16 vCPUs (AMD EPYC).", "r²SCAN+rVV10 first steps from several poses in the DFT code, 4 runs (114 atoms): 165 to 389 s each on 8 vCPUs (AMD EPYC).", "r²SCAN+rVV10 relaxation, 10 runs (114 atoms): 146 to 488 s each on 8 vCPUs (AMD EPYC).", "r²SCAN+rVV10 single point, 3 runs (114 atoms): 106 to 215 s each on 8 vCPUs (AMD EPYC).", "rev-vdW-DF2 and RPBE single points, 2 runs (114 atoms): 46 to 55 s each on 8 vCPUs (AMD EPYC).", "HSE06 single point, 2 runs (114 atoms): 14 to 17 s each on one H100.", "ωB97M-V single point, 2 runs (114 atoms): 20 s each on one H100."]}